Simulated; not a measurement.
{"formula": "Fe3Pt4Ag", "space_group": "P4/mmm", "property": "phonon-limited electrical resistivity", "method": {"name": "Harmonic phonons and their coupling to each spin's electrons by linear response in PBEsol, without spin–orbit coupling, and then the Boltzmann equation with the spins held in the ground state's order, whose result our own script scales to the converged plasma energies", "program": "dft", "known_error": "It leaves out magnons and disorder of the spins, and in our tests it gave 0.24 to 0.79 times the measured resistivities of seven magnets that are ordered at 300 K, and Fe's current a polarisation of 21%, against 77% measured in a film (arXiv:2412.20531)."}, "notes": ["Its metals are perfectly ordered here, and a real alloy of them may not be. The resistivity is the ordered model's. Scattering by disorder is left out, and can far outweigh the phonons', so the disordered alloy's may be many times higher.", "The mesh of phonons stands for a supercell 14 Å wide.", "The resistivity that is given without an axis is the inverse of the conductivity's mean over directions, any mean free path is a mean too, and each plasma energy a root mean square.", "The current is shared between the spins by Ziman's formula, as if only phonons scattered, and no collision flipped a spin.", "Magnons and disorder of the spins are left out. They add to the resistivity and mix the two spins' currents, the more so the nearer the ordering temperature is, which isn't calculated here. Spin–orbit coupling, which mixes the spins, is left out too, and may matter with Pt.", "A magnet's phonons are interpolated plainly, with no correction from the mesh for the Fermi surface, which can put λ a fifth or more off.", "These numbers are for spins that are held in order, which can itself make directions differ. If the real crystal orders only below 300 K, or not at all, then at 300 K its current isn't polarised, and any disordered moments may scatter more than the phonons do.", "It's in PBEsol since we don't run r²SCAN's linear response on magnets.", "The remaining notes are on the crystal's structure and ground state.", "r²SCAN puts the magnetic metals Cr, Fe and Co too low in energy beside many of their compounds, so one that has been made can seem unstable, most of all where that element is among its competing phases.", "r²SCAN can give a metal moments that are too large, or that the real one lacks, and can choose the wrong order."], "caution": "Some of these results are doubtful; see the notes after them.", "structure": {"cell": {"a": 2.761, "c": 15.198}, "sites": [["Fe", "1a", 0, 0, 0], ["Fe", "2g", 0, 0, 0.2423], ["Pt", "2h", 0.5, 0.5, 0.1206], ["Pt", "2h", 0.5, 0.5, 0.3587], ["Ag", "1b", 0, 0, 0.5]], "relaxed_in": "r²SCAN", "starting_structure": "a calculated one, made by putting other elements into a structure from the Materials Project or the Crystallography Open Database and relaxing it with the learned potential PET-OMat"}, "values": {"resistivity_300K_microohm_cm": 5.1, "resistivity_by_axis_300K_microohm_cm": {"a": 4.3, "c": 7.7}, "current_weighted_mean_free_path_300K_nm": 29, "currents_spin_polarisation_towards_the_majority_percent": 76, "largest_size_of_that_polarisation_along_any_direction_percent": 81, "carriers_by_spin": {"majority": {"plasma_energy_eV": 5.0, "states_at_fermi_level_per_eV_per_atom": 0.2, "electron_phonon_coupling_lambda": 0.15, "transport_electron_phonon_coupling": 0.14}, "minority": {"plasma_energy_eV": 3.5, "states_at_fermi_level_per_eV_per_atom": 0.41, "electron_phonon_coupling_lambda": 0.45, "transport_electron_phonon_coupling": 0.49}}}, "ground_state": {"method": "r²SCAN", "program": "dft", "energy_above_hull_meV_per_atom": 13, "magnetic_order": "ferromagnetic"}, "notes_on_the_results": {"notes": ["The values aren't for the structure given, but for the one to which it relaxes again in PBEsol, where its volume is 3.3% smaller. The moments within its atoms' spheres are 12% below the ground state's, and its net moment is 9.91 μB per formula unit, against the ground state's 11.03.", "Any mean free path isn't scaled to the converged plasma energies, and its convergence wasn't checked. With an eighth of the points on the mesh for the Fermi surface, the resistivity differs by up to 3%. For any spin that carries much of the current, the full mesh's density of states is within 3% of the converged one. The phonons' own mesh wasn't refined. The phonons were calculated directly at none of the wavevectors that would double the primitive cell, so an instability there could be missed."]}, "run_times": {"this_property": ["PBEsol single point (8 atoms, 72 k-points, spin-polarised): 8 s on 4 vCPUs (Intel Xeon Platinum 8259CL).", "PBEsol single point (8 atoms, 784 k-points, spin-polarised): 3 s on one H100 GPU.", "PBEsol relaxation (8 atoms, 392 k-points, spin-polarised, 5 steps): 21 s on 4 vCPUs (AMD EPYC 9R45).", "PBEsol DFPT electron–phonon coupling with its ground state and Boltzmann resistivity (8 atoms, 200 k-points, 25-point q-mesh, 5,400-point fine k- and q-mesh, spin-polarised): 33 min on 60 vCPUs (AMD EPYC).", "Together these used 33 vCPU-hours and 3 s of an H100."]}}